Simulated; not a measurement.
{"compound": "Mn(C11H21Si2)2", "formula": "C22H42MnSi4", "g_per_mol": 473.9, "ligands_with_charges_guessed_from_their_bond_lengths": {"C11H21Si2": "C[Si](C)(C)c1cc[c-]([Si](C)(C)C)c1, bound by 5 C"}, "crystal": "The start is a measured structure (at 137 K, Walter et al., 2009, doi:10.1021/om800922j; COD 4068542). As it's used here, it's in P2_1/c and is made of molecules, with 4 C22H42MnSi4 in a primitive cell.", "method": "Plane-wave PAW DFT in VASP 6.6.1, at 520 eV, without spin–orbit coupling. rev-vdW-DF2 relaxed the crystal, with its cell and in its starting symmetry unless a mode at Γ proved clearly unstable, and the free molecule. r²SCAN-D4, r²SCAN+rVV10 and, in all but the dearest crystals, PBE0-D4 are single points on those structures. The compound is taken to stay this crystal and to evaporate whole: melting, other crystal forms, the loss of a ligand and decomposition weren't calculated, so a value doesn't show that it can be sublimed. Each molecule is in a cube that keeps it over 9 Å from its images, with a dipole correction. The crystal's k-mesh is 2×2×1 for its energies, in a primitive cell of 10.5×12.9×20.1 Å, and repeats over at least 10.5 Å for its relaxation. PBE0's exact exchange is cut off at 7 Å in both phases. No larger or smaller molecule was tried in the vapour. Its vibrations weren't calculated, so it has no vapour pressure, and the crystal's stability is untested.", "known_errors": ["In a check against measurements, rev-vdW-DF2 met our marks for enthalpies and temperatures, but missed our mark for changes between like compounds. They're mostly halides, carbonyls, cyclopentadienyls and β-diketonates, with no amide or alkoxide. Some vibrations, single points and gases' shapes were redone after its first scores.", "On 69 measured crystals the enthalpy's mean error was 13% in rev-vdW-DF2, 13% in r²SCAN-D4, 19% in r²SCAN+rVV10 and 11% in PBE0-D4, with biases of +8%, +3%, +17% and +3%. Part of that is the measurements', as two of one compound differ by 13% on average, in the 39 that have several. In rev-vdW-DF2 the change between 92 like pairs was off by 14 kJ/mol (81% of its mean size), with the right sign in 40 of the 53 changes of 10 kJ/mol or more.", "On 29, the kelvins at which a measured pressure is reached were off by 8%, 12%, 8% and 12%, in that order of methods, and the pressures by a mean 1.0, 1.6, 1.0 and 1.7 powers of ten. For the 16 metal-organics, hypothetical packings included, log10 of the calculated pressure over the measured one averaged +1.2, +1.9, +0.1 and +2.4, and 9 M(acac)3's entropies of sublimation were 12 to 20% too high, which r²SCAN+rVV10's high enthalpies offset.", "Hypothetical packings were off by 24% in 25 enthalpies and 15% in 6 temperatures, in rev-vdW-DF2. The worst temperature, ZrBr4's, was off by -44%.", "A second DFT program, our DFT code, repeated 44 early crystals' static energies on the same structures. It differed by a mean 1.5% in r²SCAN+rVV10, but was always lower in rev-vdW-DF2: by 4 to 7% for compounds with carbon, and by up to 18% for halides.", "In small crystals, 680 eV (six tested) or finer grids (five) moved the static energies by 0.6% at most. Another 3 Å on the least vacuum and the mesh's least repeat (eleven) moved them by up to 0.3%, or 2% in SbI3. A larger cell for the vibrations moved six crystals' entropies by up to 1.6%, and their lowest optical modes by up to 7%, but in 39 whose first cell had forces of over 0.04 eV/Å it moved the entropy by up to 6%, and in 17 of those a low mode by 10 to 58%. ", "For a random 30 early molecules of over 35 atoms, a longer search of the gas's shapes, from another seed, gained at most 0.6 kJ/mol (0.3% of the static energy). "], "spin": {"net_unpaired_electrons": "5", "about": "The lowest that was found in r²SCAN, for the molecule in its starting shape. It's held in both phases, with the crystal's molecules parallel.", "others_in_kJ_per_mol_above_it": {"3": 90, "1": 111}}, "sublimation": [{"change": "Mn(C11H21Si2)2, crystal → Mn(C11H21Si2)2, gas", "static_energy_kJ_per_mol": {"rev-vdW-DF2": 145.9, "r²SCAN-D4": 127.8, "r²SCAN+rVV10": 144.5, "PBE0-D4": 128.7, "range": "18.1 kJ/mol, 13% of their mean size"}, "enthalpy_at_298_K_kJ_per_mol_guessed_as_2RT_less": {"rev-vdW-DF2": 141.0, "r²SCAN-D4": 122.8, "r²SCAN+rVV10": 139.6, "PBE0-D4": 123.7, "range": "18.2 kJ/mol, 14% of their mean size"}}], "parts_of_the_first_static_energy_kJ_per_mol": {"parting_the_rigid_molecules_in_rev-vdW-DF2": 154.8, "their_relaxing_in_the_gas_in_rev-vdW-DF2": -8.9, "the_D4_term_of_r²SCAN-D4": 97.6, "the_D4_term_of_PBE0-D4": 156.4}, "in_rev-vdW-DF2": {"mean_bonds_Å": {"measured": {"Mn–C": 2.37}, "relaxed_crystal": {"Mn–C": 2.373}, "gas": {"Mn–C": 2.372}}, "crystal": {"density_g_per_cm3": 1.165, "short_contacts_between_molecules_Å": {"H···H": 2.11, "C···H": 2.73, "C···C": 3.62}, "space_group": "P2_1/c", "hall_symbol": "-P 2ybc", "cell_Å_and_degrees": [10.528, 12.873, 20.085, 90.0, 97.184, 90.0], "fractional_sites": "Mn 0.8095 0.1552 0.6955; Si 0.6084 0.3896 0.6262; Si 0.1071 0.1698 0.6358; Si 0.6623 0.9253 0.6168; Si 0.8563 0.1086 0.8828; C 0.5391 0.3143 0.5497; C 0.6192 0.5322 0.6065; C 0.5012 0.3761 0.6939; C 0.1973 0.2451 0.5766; C 0.0465 0.0460 0.5929; C 0.2196 0.1363 0.7131; C 0.7843 0.8185 0.6192; C 0.6691 0.0066 0.5391; C 0.4988 0.8652 0.6138; C 0.8504 0.2518 0.9020; C 0.7899 0.0389 0.9533; C 0.0256 0.0658 0.8793; C 0.8396 0.3460 0.7213; C 0.9583 0.2935 0.7242; C 0.6022 0.0904 0.7083; C 0.6453 0.1328 0.7721; C 0.8517 0.2746 0.6180; C 0.7850 0.0039 0.7511; C 0.7711 0.3353 0.6555; C 0.9690 0.2475 0.6598; C 0.6884 0.0090 0.6937; C 0.7598 0.0804 0.7999; H 0.6049 0.3129 0.5111; H 0.4477 0.3479 0.5268; H 0.5207 0.2331 0.5634; H 0.5230 0.5644 0.5909; H 0.6792 0.5471 0.5664; H 0.6607 0.5753 0.6515; H 0.4791 0.2943 0.7036; H 0.4101 0.4178 0.6800; H 0.5459 0.4106 0.7414; H 0.2716 0.1963 0.5581; H 0.2453 0.3129 0.6021; H 0.1330 0.2730 0.5327; H 0.9821 0.0618 0.5464; H 0.9937 0.9983 0.6259; H 0.1269 0.9988 0.5793; H 0.1709 0.0930 0.7500; H 0.2635 0.2065 0.7377; H 0.2982 0.0867 0.6998; H 0.8824 0.8480 0.6189; H 0.7623 0.7681 0.5748; H 0.7822 0.7690 0.6638; H 0.6463 0.9591 0.4934; H 0.7650 0.0403 0.5379; H 0.5999 0.0712 0.5361; H 0.4760 0.8171 0.5684; H 0.4231 0.9244 0.6142; H 0.4958 0.8150 0.6580; H 0.8872 0.2995 0.8631; H 0.9097 0.2684 0.9502; H 0.7520 0.2777 0.9065; H 0.6862 0.0519 0.9519; H 0.8369 0.0672 0.0022; H 0.8059 0.9546 0.9513; H 0.0689 0.1079 0.8400; H 0.0853 0.0812 0.9274; H 0.0318 0.9819 0.8688; H 0.8037 0.3854 0.7633; H 0.0291 0.2862 0.7684; H 0.5181 0.1159 0.6750; H 0.6010 0.1974 0.7956; H 0.8284 0.2525 0.5653; H 0.8653 0.9494 0.7571"}, "gas": {"Mn(C11H21Si2)2": {"search": "The learned potential OrbMol-v2 relaxed 40 shaken starts, with any groups turned, and no other isomer tried. DFT relaxed the shape that it has in the crystal's start, and the potential's lowest. They ended within 0.3 kJ/mol.", "ligand_atoms_at_bonding_distance": "Mn has 10 C", "dipole_D_in_r²SCAN": 0.96, "structure_Å": "Mn 0.001 0.003 -0.006; Si 1.997 1.449 2.968; Si 2.407 -0.694 -2.517; Si -2.000 2.470 -1.583; Si -2.352 -2.998 0.609; C 1.611 3.198 2.386; C 3.728 1.409 3.710; C 0.751 0.916 4.275; C 4.056 -1.559 -2.790; C 2.475 1.043 -3.239; C 1.042 -1.689 -3.354; C -1.822 1.805 -3.336; C -0.590 3.661 -1.199; C -3.638 3.381 -1.414; C -1.382 -3.668 2.078; C -4.181 -3.384 0.848; C -1.751 -3.806 -0.982; C 1.623 -1.115 1.532; C 1.710 -1.633 0.219; C -1.835 1.086 1.045; C -1.930 -0.226 1.564; C 2.191 0.608 0.141; C -2.135 -0.362 -0.709; C 1.918 0.286 1.509; C 2.066 -0.567 -0.683; C -1.959 1.032 -0.390; C -2.116 -1.150 0.486; H 2.316 3.530 1.607; H 1.681 3.914 3.221; H 0.595 3.266 1.967; H 3.810 2.088 4.575; H 4.482 1.712 2.967; H 3.986 0.394 4.051; H -0.282 0.998 3.902; H 0.836 1.544 5.177; H 0.915 -0.130 4.584; H 4.287 -1.653 -3.864; H 4.045 -2.572 -2.357; H 4.877 -1.002 -2.312; H 3.285 1.635 -2.783; H 1.531 1.590 -3.085; H 2.664 1.006 -4.324; H 0.057 -1.208 -3.235; H 0.969 -2.703 -2.930; H 1.237 -1.794 -4.434; H -0.880 1.250 -3.472; H -1.830 2.629 -4.067; H -2.651 1.127 -3.593; H -0.610 4.529 -1.878; H 0.394 3.174 -1.303; H -0.661 4.046 -0.168; H -3.694 4.238 -2.104; H -3.772 3.762 -0.389; H -4.485 2.711 -1.634; H -0.299 -3.528 1.939; H -1.570 -4.745 2.213; H -1.670 -3.162 3.014; H -4.564 -2.915 1.768; H -4.356 -4.470 0.922; H -4.777 -3.000 0.006; H -0.676 -3.623 -1.144; H -1.906 -4.897 -0.952; H -2.291 -3.420 -1.862; H 1.336 -1.684 2.417; H 1.525 -2.669 -0.070; H -1.680 1.992 1.631; H -1.837 -0.496 2.616; H 2.468 1.597 -0.228; H -2.274 -0.754 -1.718"}}}, "run_times": ["r²SCAN single point on a molecule, to choose its spin, in VASP, 3 runs (69 atoms): 129 to 282 s each on 32 vCPUs (AMD EPYC, Intel Xeon).", "rev-vdW-DF2 relaxation of a crystal and its cell in VASP (276 atoms): 4,251 s on 32 vCPUs (AMD EPYC).", "single points on a crystal, up to r²SCAN+rVV10, in VASP (276 atoms): 2,093 s on 32 vCPUs (AMD EPYC).", "single points on a crystal, up to PBE0, in VASP (276 atoms): 17,224 s on 32 vCPUs (AMD EPYC).", "rev-vdW-DF2 single point on a molecule in its crystal's shape, in VASP (69 atoms): 986 s on 32 vCPUs (AMD EPYC).", "a search of a molecule's shapes, with the learned potential OrbMol-v2 (69 atoms): 511 s on 8 vCPUs (AMD EPYC).", "rev-vdW-DF2 relaxation of a molecule in VASP, 2 runs (69 atoms): 3,289 to 3,847 s each on 32 vCPUs (Intel Xeon).", "single points on a molecule, up to r²SCAN+rVV10, in VASP (69 atoms): 6,236 s on 32 vCPUs (AMD EPYC).", "single points on a molecule, up to PBE0, in VASP (69 atoms): 3,848 s on 32 vCPUs (Intel Xeon)."]}